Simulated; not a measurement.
{"formula": "BaCuSF", "space_group": "P4/nmm", "property": "relaxed structure and ground state", "method": {"name": "rev-vdW-DF2", "program": "VASP 6.6.1", "in_general": "The crystal is relaxed with density functional theory in VASP, a plane-wave PAW code, using rev-vdW-DF2, a nonlocal van der Waals functional, with spin. DFT starts from a learned potential's guess (PET-MAD or PET-OMat) where that lies near the starting structure, and from the starting structure too where the guess goes far. A few collinear magnetic orders are tried wherever a moment survives, and the relaxation keeps the starting symmetry unless such an order lowers it. All this is at 0 K, for perfectly ordered crystals, without zero-point energy, spin–orbit coupling or a Hubbard U. VASP gives the energies, forces and stresses, and our own optimiser moves the atoms and the cell, with the stress corrected for the finite cutoff."}, "structure": {"origin_choice": 2, "cell": {"a": 4.092, "c": 8.999}, "sites": [["Ba", "2c", 0.25, 0.25, 0.3202], ["Cu", "2a", 0.75, 0.25, 0], ["S", "2c", 0.25, 0.25, 0.8534], ["F", "2b", 0.75, 0.25, 0.5]], "relaxed_in": "rev-vdW-DF2", "starting_structure": "a calculated one from the Materials Project", "before_relaxation": {"space_group": "P4/nmm", "origin_choice": 2, "cell": {"a": 4.13, "c": 9.106}, "sites": [["Ba", "2c", 0.25, 0.25, 0.3199], ["Cu", "2a", 0.75, 0.25, 0], ["S", "2c", 0.25, 0.25, 0.8565], ["F", "2b", 0.75, 0.25, 0.5]]}}, "values": {"volume_Å3_per_atom": 18.84, "density_g_per_cm3": 5.55, "formation_energy_eV_per_atom": -2.171, "band_gap_eV": 1.63, "least_direct_gap_eV": 1.63, "magnetic_order": "none"}, "notes_on_the_results": {"notes": ["Relaxed BaCuSF: space group P4/nmm, 8 atoms in the primitive cell, 18.84 Å³ per atom, 5.55 g/cm³", "Neighbours: Ba has 4 F at 2.61 Å and 4 S at 3.29 Å [BaF₄S₄ square antiprism]. Cu has 4 S at 2.43 Å and 4 Cu at 2.89 Å [CuS₄ tetrahedron, angles 107 to 114°]. S has 4 Cu at 2.43 Å and 4 Ba at 3.29 Å. F has 4 Ba at 2.61 Å. The shortest Ba–Cu distance is 3.53 Å.", "Formation energy: −2.171 eV per atom, from bcc Ba (space group Im-3m), fcc Cu (space group Fm-3m), orthorhombic S₈ (space group Fddd) and F₂ molecules.", "Magnetism: no moments survive from a start with parallel spins.", "Band gap (rev-vdW-DF2): 1.63 eV, direct, at Γ."]}, "run_times": {"this_calculation": ["VASP, rev-vdW-DF2 single point, 2 runs (8 atoms): 42 s (32 k-points, spin-polarised, light settings) and 46 s (128 k-points) on 16 vCPUs (AMD EPYC).", "The learned potential PET-OMat, finite-difference Hessian to precondition DFT's relaxation (8 atoms): 7 s on 4 vCPUs (AMD EPYC).", "VASP, rev-vdW-DF2 relaxation (8 atoms, 32 k-points, 3 steps): 90 s on 16 vCPUs (Intel Xeon).", "VASP, rev-vdW-DF2 single point with band energies (8 atoms, 64 k-points, bands at 66 k-points): 86 s on 16 vCPUs (AMD EPYC).", "Together these used 71 vCPU-minutes."]}}